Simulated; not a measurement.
{"formula": "BaInSb", "space_group": "Pnma", "property": "orbital make-up of the electronic states", "method": {"name": "r²SCAN+rVV10, with Löwdin's projections of the states", "program": "our DFT code", "known_error": "In our tests on 61 crystals, our DFT code and VASP agreed within 0.05 eV on a centre and 1 point on a share nine times in ten, but another choice of orbitals often changes a share by 10 to 60% of itself, and typically moves a centre by 0.1 eV, or by 0.3 for an early metal's d and 0.7 for a metal's p."}, "notes": ["Our DFT code projects the states on free atoms' orbitals, made orthogonal by Löwdin's method, and our own script averages over energy, so counts and shares are approximate.", "A shell's centre is the mean energy of the middle 80% of its filled states, over all its element's atoms, and its marks are the means around their 10% and 90% points. Its count includes its share of the bonds, so a formally empty shell has one too.", "Energies are from the Fermi level, and states are counted down to −17 eV. A shell may have gaps between its marks, so its centre is a mean and needn't be a level. Weight in a distant band can pull a mark far out, and the centre too.", "Densities of states are of both spins, and are converged to about 5%, except beside narrow peaks and in dips. Those at the Fermi level are averaged over about 0.1 eV, so beside a steep edge they take in its tail.", "The rest of the states lies in shells that aren't named, such as most elements' outer s, or in no orbital, as between the atoms. Most metals' empty p shells aren't projected on, so their neighbours' counts and shares take in part of that weight.", "The empty d shell of Ba is projected on for the shares, and not for the counts.", "The d shell of Ba is wide enough to take in part of the neighbours' states, so its weight at the Fermi level can be too high.", "These states are calculated without spin–orbit coupling, which would split Ba 5p, In 5p and Sb 5p."], "structure": {"cell": {"a": 8.325, "b": 5.221, "c": 9.977}, "sites": [["Ba", "4c", 0.1358, 0.25, 0.1675], ["In", "4c", 0.4923, 0.25, 0.9318], ["Sb", "4c", 0.1539, 0.25, 0.8255]], "relaxed_in": "r²SCAN+rVV10", "starting_structure": "a calculated one from the Alexandria database"}, "values": {"filled_shells": {"Ba 5p": {"electrons_per_atom": 6.0, "centre_eV": -14.14, "lower_mark_eV": -14.3, "upper_mark_eV": -13.7}, "In 5s": {"electrons_per_atom": 1.2, "centre_eV": -6.06, "lower_mark_eV": -9.1, "upper_mark_eV": -2.7}, "In 5p": {"electrons_per_atom": 2.2, "centre_eV": null, "lower_mark_eV": null, "upper_mark_eV": -1.3}, "Sb 5s": {"electrons_per_atom": 1.7, "centre_eV": -9.19, "lower_mark_eV": -10.1, "upper_mark_eV": -6.4}, "Sb 5p": {"electrons_per_atom": 4.3, "centre_eV": -2.15, "lower_mark_eV": -4.7, "upper_mark_eV": -1.2}}, "states_at_the_fermi_level_per_eV_per_atom": 0.081, "mean_states_per_eV_per_atom_in_ranges_from_the_fermi_level": {"−1.5 to 0 eV": 0.28, "−0.3 to 0 eV": 0.099, "0 to 0.3 eV": 0.11, "0 to 1.5 eV": 0.48}, "shares_at_the_fermi_level_percent": {"In 5p": 28, "Sb 5p": 24, "Ba 5d": 20, "In 5s": 19, "Sb 5s": 2, "the rest": 7}, "states_at_the_fermi_level_per_eV_per_atom_of_its_element": {"Ba 5d": 0.048, "In 5s": 0.045, "In 5p": 0.067, "Sb 5s": 0.006, "Sb 5p": 0.059}}, "ground_state": {"method": "r²SCAN+rVV10", "program": "our DFT code", "energy_above_hull_meV_per_atom": 0, "magnetic_order": "none"}, "notes_on_the_results": {"notes": ["Part of In 5p lies far down, among the s bands, which pull its lower mark down to −9.1 eV, and can pull its centre too, which comes out at −3.43 eV, so neither is given as a value.", "Within 1.5 eV of the Fermi level the density of states, per eV and atom and averaged over about 0.1 eV, is highest (0.94) at the lower end of that range. Within 1.5 eV of the Fermi level it is lowest (0.057) at +0.05 eV."]}, "run_times": {"this_property": ["Our DFT code, r²SCAN+rVV10 single point with density of states, 2 runs (12 atoms, 140 k-points, 728-point k-mesh for the density of states): 48 to 61 s each on 16 vCPUs (AMD EPYC).", "Of these, the runs added for the analysis of the shells (methods run: r²SCAN+rVV10) used 13 vCPU-minutes.", "Of these, the runs added for the analysis of the Fermi level (methods run: r²SCAN+rVV10) used 16 vCPU-minutes.", "A calculation may also rest on runs that weren't added for it."]}}